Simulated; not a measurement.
{"formula": "Hf2ZrPt4Sb4", "space_group": "I-42m", "property": "self-trapping of a carrier as a small polaron", "of": {"carrier": "hole"}, "method": {"name": "r²SCAN supercell at one k-point, searched from several distortions in PBEsol, with the carrier's self-interaction avoided by taking its energy from an orbital of the distorted, neutral cell and its forces from a run with a twentieth of it", "program": "VASP 6.6.1, with our DFT code for the permittivities", "known_error": "In 34 cases in oxides and halides, of which only three were free holes, it agreed with measurement on whether a carrier traps itself."}, "notes": ["Only a few of the crystal's bonds and sites were distorted, so a trap elsewhere isn't ruled out.", "The values leave out spin–orbit coupling.", "The remaining notes are on the crystal's structure and ground state.", "The gap in r²SCAN is typically 20 to 30% too narrow, by our tests.", "With spin–orbit coupling a gap in r²SCAN is usually too narrow, so it needn't be nearer the real one than the gap without."], "values": {"trapping_energy_eV": 0.0}, "structure": {"cell": {"a": 6.371, "c": 12.482}, "sites": [["Hf", "4d", 0, 0.5, 0.25], ["Zr", "2a", 0, 0, 0], ["Pt", "8i", 0.2358, 0.2358, 0.1321], ["Sb", "4c", 0, 0.5, 0], ["Sb", "4e", 0, 0, 0.2662]], "relaxed_in": "r²SCAN", "starting_structure": "a calculated one from the Open Quantum Materials Database"}, "ground_state": {"method": "r²SCAN", "program": "our DFT code", "energy_above_hull_meV_per_atom": 0, "magnetic_order": "none"}, "notes_on_the_results": {"notes": ["The supercell has 55 atoms, and its images lie 11.8 Å apart. In that cell, at one mean-value k-point, away from Γ, VASP relaxed three starting distortions with PBEsol, in which none bound the hole, and then the likeliest of them with r²SCAN. In r²SCAN, at that k-point, the undistorted cell's highest filled orbital is 44% on Pt, 23% on Sb, 19% on Hf and 14% on Zr, counting only what lies within spheres about the atoms.", "No self-trapped hole was found. From the likeliest starting structure it spread too far to count as localised in both functionals, even when the forces that it exerts on the atoms were artificially increased. So the trapping energy is given as 0. A large polaron, wider than the cell, isn't ruled out.", "A starting distortion around a single atom was calculated for Pt, Hf and Zr, and for no other element. A lower state may have been missed, since the starting structures covered none of the two sites of Sb. Much of the valence-band top lies on Pt."]}, "run_times": {"this_property": ["Our DFT code, r²SCAN single point (11 atoms, 36 k-points): 18 s on 4 vCPUs (Intel Xeon).", "Our DFT code, r²SCAN DFPT Γ-point phonons, permittivity and Born charges with their ground state (11 atoms, 75 k-points, further k-points of its own for the field's response): 86 s on 16 vCPUs (AMD EPYC)."]}}